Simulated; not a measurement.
{"title": "A matched pair for the selective deposition of Mo: MoF₆, with pyridine as the inhibitor, on Mo(110) and on Si₃N₄", "precursor": "MoF₆ [molybdenum hexafluoride]", "inhibitor": "pyridine", "co-reactant": "H₂ [hydrogen]", "series": ["Selective deposition: each precursor, after pyridine, on two surfaces. The first is bare Mo(110), and the second is amorphous Si₃N₄ with 4.3 NH₂ and 4.3 NH per nm²", "Selective deposition: MoF₆ [molybdenum hexafluoride], after each inhibitor, on two surfaces. The first is bare Mo(110), and the second is amorphous Si₃N₄ with 4.3 NH₂ and 4.3 NH per nm²"], "method": "Plane-wave PAW DFT, on periodic slabs. Learned potentials quenched any glass and proposed the poses and paths, and r²SCAN+rVV10 refined the lowest, so it gives the structures, bond lengths and charges. The other functionals' energies are single points on those structures, with hybrids only where the slab has a gap. A lower pose or path may exist, and only a few sorts of first reaction were searched. On a layer those were up to three sorts at what is left of the surface, and one attack on the inhibitor.", "known_errors": "Such calculations failed our test of whether they predict a measured selectivity. A kinetic rule, which we fixed beforehand, turned their energies into a call of growth on one surface, on the other, or with no selectivity. It was right for 22 of 50 published cases (44%), where always saying “no selectivity” is right for 25. Of the 25 selective cases it got 6 and had 3 backwards, and it called 9 of the other 25 selective. Where all the functionals agreed it was right for 19 of 38. On 24 further cases it got 11, as does that same guess. This tests the slabs, the energies and that rule together, and says nothing of any one energy's accuracy. The simpler comparisons of rates that are given here weren't tested themselves, and neither they nor the methods' agreement should be read as a forecast of whether or where a film grows. Each surface is one small, ideal patch, which is taken to stay as it is. A rate is that of the most reactive site that was found, however scarce, so a face with few such sites can seem as reactive as one with many. Steps, grain boundaries, dirt, later reactions, the precursor's decomposition in the gas and the growth of nuclei are left out, so a ratio of first steps' rates isn't a film's selectivity. This method's transition states missed our check against measurements: r²SCAN+rVV10 put 18 of 19, mostly of small molecules on silicon and metals, lower against the gas than experiments do, and was off by 0.38 eV on average (76% of their mean size, or 3.7 decades in a rate at 250 °C), and rev-vdW-DF2 by 0.30 eV (59%). A second check judged r²SCAN+rVV10's mean errors by pass marks that we fixed beforehand. Its measurements are mostly of small molecules, and its desorptions mostly of weakly bound ones, near 200 K. The 55 free-energy barriers to desorption from metals were 22% off, mostly too high, which passes, but is no better than guessing one value for all (rev-vdW-DF2 was 30% off, mostly too low, and misses). Without Au and Ag r²SCAN+rVV10's error is 32%, which would miss. The 31 on bare oxides and graphite were 18% off, which passes (rev-vdW-DF2 was 29% off, and misses). The 20 prefactors of desorption were 1.5 decades off, mostly too high, which only just passes, but is no better than guessing one value for all. The 16 free-energy barriers to a first reaction on metals were 26% off, mostly too low, which misses (rev-vdW-DF2 was 26% off, mostly too low, and misses). The 14 free-energy barriers to a layer's decomposition on metals were 51% off, mostly too high, which misses, and is no better than guessing one value for all (rev-vdW-DF2 was 50% off, and misses). The worst was four times too high, in a perfect layer that left its fragments no free site, and 3 more layers gave no value. The 10 chances that a precursor reacts at a collision were 4.2 decades off, too high in 8, which misses, and is no better than guessing one value for all (rev-vdW-DF2 was 4.0 decades off, too high in 8, and misses). About half of those references are our estimates from the dose that saturates a face, whereas the calculation is for its best site. The 12 chances that H₂ or CH₄ reacts at a collision with a metal were 1.6 decades off, too high in 12, which passes (rev-vdW-DF2 was 1.0 decades off, too high in 10, and passes). The 43 full layers' densities were 27% off, which misses. On metals the outcome was right for 42 of 43 molecules that react on heating, and 18 of 27 that leave whole, which misses. Another 5 of its slowest cases hadn't ended. No rate was checked for a precursor of Mo, Ru or Hf, on a native oxide, or for any precursor on a layer. The Si₃N₄ slab isn't in its lowest form. The values here count from the slab as it was prepared, unless they say otherwise.", "definitions": "Energies are electronic ones, in eV, with no zero-point term. A binding energy, a top and a reaction energy count from the surface and the molecule apart, and are negative where they lie lower. A reaction's top is its highest saddle, or what stands in for one, and its products may lie higher still. Its barrier is that top above the whole molecule's bound state, as it's given. No barrier was searched between that state and the gas or a path's start, so the desorption barrier is taken as the binding's size. A reaction's values are those of the site where its path was followed, and its product may lie lower at another. A table of the fastest reaction's rates takes each method's own fastest at each temperature. But on a layer each reaction's way in from the gas was followed too, and gives the top where it's the harder step. A layer's loss counts from the intact layer, with any co-reactant apart. It's that of one of the better-held molecules, so a weaker one may go sooner, and the last ones later. A method that has no value for it is given r²SCAN+rVV10's in the fates. Those and the uptakes are a freshly dosed layer's, before any co-reactant. A star marks what is bound to the surface, and ·H a molecule or ligand that has taken up a hydrogen.", "rates": {"about": "Rates are by transition-state theory, from each named method's energies on r²SCAN+rVV10's structures, with a value for each temperature. The spread is the range of the methods' logarithms. rev-vdW-DF2 and optB88-vdW are close kin, so their agreement shows little. Gases are ideal, with their translation, rigid rotation, symmetry number and spin. Calculated vibrations are r²SCAN+rVV10's harmonic ones, of the whole molecule and of the surface's light atoms that it engages. A small imaginary one counts as real, and any under 50 cm⁻¹ is raised to that. Vibrations from the clean face are r²SCAN+rVV10's harmonic ones for the same sort of state without the inhibitor, so they leave out any entropy that crowding takes. Estimated vibrations come from a rule of ours, which turns a gas's rigid motions into soft vibrations and is fitted to calculated ones, so their prefactors are only typical ones. On 919 calculated states, most of them outside that fit, it misses the free energy's thermal part by 12% on average (about 13-fold in a rate at 280 °C), and by far more with bulky ligands, so it's shifted to match a like calculated state where there is one. Every site is taken to cover 0.2 nm², to match the calculated one, to ignore its neighbours and to trap each molecule that strikes it while it's empty. Desorption follows from that by detailed balance. “At once” marks a constant over kT/h, about 10¹³ s⁻¹, where this theory fails and no spread is given. A reaction's rate is how fast an unreacted site is converted for good, if that were its only reaction. A product can fall back until its by-product leaves, or until a further step uses it up, which is assumed to take a second. Only the time that a site spends unreacted is counted, so a rate can exceed that step's. A reaction with no barrier, whose product lies below the bound molecule, is taken straight from the gas, with no wait as that molecule, so its rate is an upper limit. A layer's group that leaves as a molecule counts as lost only once it's in the gas. An H atom that splits off an arriving molecule on a metal is assumed not to return. The rate includes the wait for a molecule, so it can't exceed the collisions, and methods that all reach that limit may still differ on the barrier. Tunnelling, other conformers and a weakly bound molecule's free gliding are left out, so the spread isn't the whole error. These are single steps on an ideal face, and not rates of growth.", "celsius": [250, 400, 550], "pressures_Pa": {"precursor": 10, "inhibitor": 100, "co-reactant": 100}}, "surfaces": {"Mo(110)": {"is": "bare Mo(110)", "work_function_eV": {"r²SCAN+rVV10": 4.74}}, "Si₃N₄": {"is": "amorphous Si₃N₄ with 4.3 NH₂ and 4.3 NH per nm²", "note": "This is one patch of 1.2 nm² of one glass, whose sites differ from each other and from other patches'. Its top has tetrahedra that share an edge, which may be unusually reactive.", "slab's_band_edges_from_the_vacuum_eV": {"r²SCAN+rVV10": {"highest_filled": -4.53, "lowest_empty": -0.76}, "HSE06-D3(BJ)": {"highest_filled": -5.15, "lowest_empty": -0.75}}}}, "precursor_on_the_clean_surfaces": {"Mo(110)": {"cell": "1.12 nm², 64 atoms before the gas, 3×3 k-points and 570 eV", "whole_molecule": {"held_by": "4 bonds between its F and the face's Mo and 2 bonds between its Mo and the face's Mo", "shortest_distances_Å": {"its F to the face's Mo": 2.07, "its Mo to the face's Mo": 3.21}, "its_most_stretched_bond": "Mo–F, by 13%", "bader_charge_of_the_bound_molecule_e": -1.64, "binding_energy_eV": {"r²SCAN+rVV10": -3.39, "rev-vdW-DF2": -2.59, "optB88-vdW": -2.79, "spread": "0.80 eV (24%)"}, "vibrations": "calculated", "desorption": {"log10_prefactor_per_second_at_400_C": 15.7, "log10_rate_constant_per_second": {"r²SCAN+rVV10": [-15.9, -8.8, -4.3], "rev-vdW-DF2": [-8.1, -2.8, 0.6], "optB88-vdW": [-10.0, -4.3, -0.7], "spread": [7.8, 6.0, 4.9]}}}, "fastest_reaction_by_r²SCAN+rVV10_at_400_C": {"equation": "MoF₆ → MoF₄* + F* + F*", "doubts": ["Some of these results are doubtful; see the notes after them."], "sort": "a reaction in which its Mo–F bond parts", "bader_charge_of_the_gas's_atoms_at_its_end_e": -3.02, "reaction_energy_eV": {"r²SCAN+rVV10": -6.16, "rev-vdW-DF2": -5.26, "optB88-vdW": -5.4, "spread": "0.90 eV (15%)"}, "vibrations": "calculated", "notes_on_the_results": {"doubts": ["No barrier was found on the path to its product, so its rate is an upper limit.", "Its reaction energy is that of a lower form of the product, to which no way was calculated."]}}, "other_reactions": [{"equation": "MoF₆ → MoF₄* + F* + F*, in which further bonds part too", "doubts": ["Some of these results are doubtful; see the notes after them."], "r²SCAN+rVV10": {"reaction_energy_eV": -6.08}, "notes_on_the_results": {"doubts": ["Bonds other than its own changed too, and the energies include that.", "Its reaction energy is that of a lower form of the product, to which no way was calculated."]}}]}, "Si₃N₄": {"cell": "1.16 nm², 105 atoms before the gas, 1×1 k-points and 570 eV", "whole_molecule": {"held_by": "1 bond between its Mo and the face's N and 4 hydrogen bonds between its F and the face's H", "shortest_distances_Å": {"its Mo to the face's N": 2.32, "its F to the face's H": 2.12}, "bader_charge_of_the_bound_molecule_e": -0.38, "binding_energy_eV": {"r²SCAN+rVV10": -1.23, "rev-vdW-DF2": -0.95, "optB88-vdW": -1.14, "HSE06-D3(BJ)": -1.15, "spread": "0.28 eV (23%)"}, "vibrations": "calculated", "desorption": {"log10_prefactor_per_second_at_400_C": 17.3, "log10_rate_constant_per_second": {"r²SCAN+rVV10": [7.0, 9.3, 10.8], "rev-vdW-DF2": [9.7, 11.4, 12.5], "optB88-vdW": [7.9, 10.0, 11.3], "HSE06-D3(BJ)": [7.8, 9.9, 11.3], "spread": [2.7, 2.1, 1.7]}}}, "fastest_reaction_by_r²SCAN+rVV10_at_400_C": {"equation": "N–H* + MoF₆ → N–MoF₅* + HF", "doubts": ["Some of these results are doubtful; see the notes after them."], "sort": "exchange of its F with the face's N–H", "lengths_at_its_top_Å": {"N–H, parting": 1.43, "Mo–F, parting": 1.9, "Mo–N, forming": 2.2}, "reaction_energy_with_the_by_product_in_the_gas_eV": {"r²SCAN+rVV10": -0.37, "rev-vdW-DF2": -0.33, "optB88-vdW": -0.47, "HSE06-D3(BJ)": -0.64, "spread": "0.31 eV (84%)"}, "desorption_barrier_of_the_by_product_eV": {"r²SCAN+rVV10": 0.44, "rev-vdW-DF2": 0.39, "optB88-vdW": 0.44, "HSE06-D3(BJ)": 0.35, "spread": "0.09 eV (20%)"}, "vibrations": "calculated", "log10_prefactor_per_second_at_400_C": 12.1, "notes_on_the_results": {"doubts": ["Another proposed path, which might be lower, came to nothing in DFT."]}}, "other_reactions": [{"equation": "MoF₆ → MoF₅* + F*, opening one of the face's Si–N bonds", "r²SCAN+rVV10": {"reaction_energy_eV": -1.85}, "notes_on_the_results": {"doubts": ["At 400 °C its product mostly falls back."]}}]}}, "inhibitor_on_the_clean_surfaces": {"Mo(110)": {"cell": "1.12 nm², 64 atoms before the gas, 3×3 k-points and 510 eV", "whole_molecule": {"held_by": "1 bond between its N and the face's Mo and 9 bonds between its C and the face's Mo", "shortest_distances_Å": {"its N to the face's Mo": 2.08, "its C to the face's Mo": 2.2}, "its_most_stretched_bond": "C–N, by 6%", "bader_charge_of_the_bound_molecule_e": -1.15, "binding_energy_eV": {"r²SCAN+rVV10": -3.17, "rev-vdW-DF2": -2.86, "optB88-vdW": -2.65, "spread": "0.52 eV (16%)"}, "vibrations": "calculated", "desorption": {"log10_prefactor_per_second_at_400_C": 17.9, "log10_rate_constant_per_second": {"r²SCAN+rVV10": [-12.4, -5.6, -1.4], "rev-vdW-DF2": [-9.4, -3.3, 0.6], "optB88-vdW": [-7.4, -1.7, 1.8], "spread": [5.0, 3.9, 3.2]}}}, "fastest_reaction_by_r²SCAN+rVV10_at_400_C": {"equation": "pyridine → C₅H₄N* + H*, by C–H scission", "doubts": ["Some of these results are doubtful; see the notes after them."], "sort": "scission of one of its C–H bonds", "lengths_at_its_top_Å": {"C–H, parting": 1.66}, "bader_charge_of_the_gas's_atoms_at_its_end_e": -1.78, "reaction_energy_eV": {"r²SCAN+rVV10": -3.29, "rev-vdW-DF2": -2.95, "optB88-vdW": -2.74, "spread": "0.55 eV (17%)"}, "vibrations": "calculated", "log10_prefactor_per_second_at_400_C": 13.5, "notes_on_the_results": {"doubts": ["By r²SCAN+rVV10 at 400 °C its H could return within a second, so its rate holds only if that H is carried off."]}}}, "Si₃N₄": {"cell": "1.16 nm², 105 atoms before the gas, 1×1 k-points and 510 eV", "whole_molecule": {"held_by": "1 bond between its N and the face's Si", "shortest_distances_Å": {"its N to the face's Si": 2.22}, "bader_charge_of_the_bound_molecule_e": 0.0, "binding_energy_eV": {"r²SCAN+rVV10": -0.68, "rev-vdW-DF2": -0.63, "optB88-vdW": -0.75, "HSE06-D3(BJ)": -0.72, "ωB97M-V": -0.72, "spread": "0.12 eV (18%)"}, "vibrations": "calculated", "desorption": {"log10_prefactor_per_second_at_400_C": 16.7, "log10_rate_constant_per_second": {"r²SCAN+rVV10": [11.6, 12.8, "at once"], "rev-vdW-DF2": [12.1, "at once", "at once"], "optB88-vdW": [10.9, 12.2, 13.0], "HSE06-D3(BJ)": [11.2, 12.5, "at once"], "ωB97M-V": [11.2, 12.5, 13.2], "spread": [1.2, null, null]}}}, "reactions": "None was found, of the sorts that are searched."}}, "inhibitor_layers": {"Mo(110)": {"form": "a layer of C₅H₄N from pyridine, held by N–Mo and C–Mo bonds (pyridine → C₅H₄N* + ½ H₂)", "molecules_in_the_cell": 7, "molecules_per_nm2": 4.6, "height_Å": 5.1, "bonds_to_the_face": {"C–Mo": {"for_each_molecule": 2.7, "mean_Å": 2.32}, "N–Mo": {"for_each_molecule": 2.3, "mean_Å": 2.28}}, "share_of_the_face_hidden_from_above": 0.93, "widest_opening_from_above_Å": 1.1, "widest_opening_with_one_missing_Å": 1.5, "energy_of_adding_the_first_eV": {"r²SCAN+rVV10": -2.46, "rev-vdW-DF2": -2.28, "optB88-vdW": -2.1, "spread": "0.36 eV (15%)"}, "loss_by_H₂": {"equation": "C₅H₄N* + H₂ → pyridine + H*", "doubts": ["Some of these results are doubtful; see the notes after them."], "reaction_energy_with_the_by_product_in_the_gas_eV": {"r²SCAN+rVV10": 0.96, "rev-vdW-DF2": 0.82, "optB88-vdW": 0.85, "spread": "0.14 eV (15%)"}, "vibrations": "calculated", "log10_rate_per_molecule_per_second": {"r²SCAN+rVV10": [-5.9, -0.7, 1.7], "rev-vdW-DF2": [-2.7], "optB88-vdW": [-2.4, 1.1, 1.9]}, "notes_on_the_results": {"doubts": ["Its path passes through a minimum at -1.45 eV in r²SCAN+rVV10, and its rate includes the wait there, with another state's vibrations standing in for that minimum's.", "Its saddle is DFT's version of a proposed path's top, and wasn't joined to the reactants and the product, so a higher one may lie on the way.", "The saddle relaxes back to a split H₂, whose energy is known only in r²SCAN+rVV10. The other methods' rates shift that by their median difference in 35 like losses on this face.", "The layer is crowded, in that its weakest molecule gains 1.4 eV less than a lone one in r²SCAN+rVV10. Any one molecule's loss can relieve that, so a fast loss may only thin the layer."]}}}, "Si₃N₄": {"no_layer": "No layer was built, since by r²SCAN+rVV10 the whole molecule leaves within a second even at 100 °C, and no reaction that was found would leave a lasting product within an hour at 1 kPa and up to 400 °C."}}, "precursor_on_a_layer_with_one_molecule_missing": {"Mo(110)": {"cell": "1.54 nm², with 148 atoms in the slab and its layer, 2×2 k-points and a cutoff of 570 eV", "doubts": ["Some of these results are doubtful; see the notes after them."], "not_searched": ["No further reaction was searched, since in the learned potential the precursor reacts freely with the face itself."], "whole_molecule": {"held_by": "bonding of its F to the face's Mo and bonding of its Mo to the face's Mo", "shortest_distances_Å": {"its F to the face's Mo": 2.06}, "height_of_its_Mo_above_the_undisturbed_layer's_highest_heavy_atom_Å": -1.4, "bader_charge_of_the_bound_molecule_e": -2.11, "binding_energy_eV": {"r²SCAN+rVV10": -3.09, "rev-vdW-DF2": -2.18, "optB88-vdW": -2.53, "spread": "0.91 eV (29%)"}, "vibrations": "estimated", "desorption": {"log10_prefactor_per_second_at_400_C": 16.2, "log10_rate_constant_per_second": {"r²SCAN+rVV10": [-12.5, -6.1, -2.0], "rev-vdW-DF2": [-3.8, 0.7, 3.5], "optB88-vdW": [-7.1, -1.9, 1.4], "spread": [8.7, 6.8, 5.5]}}}, "fastest_reaction_by_r²SCAN+rVV10_at_400_C": {"equation": "MoF₆ → its products* (Mo–F parted)", "doubts": ["Some of these results are doubtful; see the notes after them."], "sort": "a reaction in which its Mo–F bond parts", "lengths_at_its_top_Å": {"Mo–F, parting": 2.86}, "reaction_energy_eV": {"r²SCAN+rVV10": -3.66, "rev-vdW-DF2": -2.96, "optB88-vdW": -3.33, "spread": "0.70 eV (19%)"}, "vibrations": "from the clean face and estimated", "log10_prefactor_per_second_at_400_C": 13.2, "notes_on_the_results": {"doubts": ["Its saddle wasn't followed down to the reactants and the products.", "The search moved inhibitors by up to 2.9 Å across the face, and the energies include that. No barrier to those moves was calculated, so the layer may block more than this shows."]}}, "notes_on_the_results": {"doubts": ["The search moved inhibitors by up to 2.8 Å across the face, and the energies include that. No barrier to those moves was calculated, so the layer may block more than this shows."]}}}, "comparison": {"about": "These are calculated steps on ideal slabs, and no forecast of whether or where a film grows, even where the methods agree. A rule that we built on such steps called 22 of 50 published cases of selective deposition rightly (44%), where always saying “no selectivity” gets 25. What follows comes from the same states as the rates above. The precursor's uptake is how often an empty site gains it for at least a second. Where the bound molecule stays that long, every collision is assumed to count, less any that a calculated saddle before that state turns back. Otherwise it's the collisions times the chance of its likeliest reaction that leaves its central atom there. It has a range where a product can fall back or carry that atom off, or where the whole molecule, if it ignored its neighbours, would fill most sites but leaves within a second, as the further step that uses that state up takes a second or no time. Where r²SCAN+rVV10 has a by-product leave within that second, its calculated exit is the further step, and gives no range. By our own criterion the inhibitor stays where a lone molecule takes the layer's form within 100 s at 100 Pa, and then can't return to the gas within a second. A form that loses an H to a metal, or an acidic one to a bare metallic nitride's N or a metal's adsorbed O (whose hop to the metal is assumed), stays instead unless it's over 0.2 eV uphill in free energy, with that H adsorbed or gone as H₂ at 0.1 Pa, and always where we lack the H's energy. The layer is then taken to be complete, unless heat removes one of its molecules, or takes one over the top of a scission on a metal (other than a β hydrogen's), within a second, which may only thin it, and the precursor then has no rate. Nor has it where a form that wouldn't last crosses such a top, or loses one of two fragments other than H, sooner than it returns to the gas. Otherwise, where no form stays the surface is taken to be clean, though a few molecules may still break there, and where only another form does, whose layer wasn't calculated, the precursor has no rate. A layer is full by our own cut-off on what a further molecule gains, and a missing molecule's site is as it was before the inhibitor came. Further bonds, cross-links and reactions of a molecule's leftover ligands are left out, and only a few sorts of loss were searched. A form that has given off a by-product is assumed not to return, though on a hydroxylated oxide it might, by taking a neighbouring OH's proton.", "the_inhibitor's_fate": {"Mo(110)": {"note": "These leave out its decomposition, which has no calculated rate.", "r²SCAN+rVV10": ["stays unless it decomposes", "stays unless it decomposes", "stays unless it decomposes"], "rev-vdW-DF2": ["stays unless it decomposes", "stays unless it decomposes", "stays unless it decomposes"], "optB88-vdW": ["stays unless it decomposes", "stays unless it decomposes", "stays unless it decomposes"]}, "Si₃N₄": {"r²SCAN+rVV10": ["doesn't stay", "doesn't stay", "doesn't stay"], "rev-vdW-DF2": ["doesn't stay", "doesn't stay", "doesn't stay"], "optB88-vdW": ["doesn't stay", "doesn't stay", "doesn't stay"], "HSE06-D3(BJ)": ["doesn't stay", "doesn't stay", "doesn't stay"], "ωB97M-V": ["doesn't stay", "doesn't stay", "doesn't stay"]}}, "log10_of_the_precursor's_uptake_on_Mo(110)_over_that_on_Si₃N₄": {"without the inhibitor": {"r²SCAN+rVV10": [0.2, 1.0, 1.7], "rev-vdW-DF2": [2.2, 2.9, 3.3], "optB88-vdW": [0.5, 1.8, "1.4 to 2.4"], "spread": [2.0, 1.9, 1.9]}}, "at_400_C": {"the inhibitor": "By r²SCAN+rVV10, on Mo(110) the inhibitor stays unless it decomposes, and on Si₃N₄ it doesn't stay. On Mo(110) H₂ removes a better-held molecule of the layer in very roughly 10^1 s (C₅H₄N* + H₂ → pyridine + H*, +1.0 eV), which may only thin it, as it's crowded. What that leaves can differ from the calculated gap. On Mo(110) no rate is given for the layer's loss by heat. The film's own surface is like Mo(110), so in this model further doses of the inhibitor would fare on the film as they do there.", "without the inhibitor": "By r²SCAN+rVV10, on Mo(110) the precursor binds by 3.4 eV and stays, and is assumed to be taken up at every collision, which is an upper limit, as any barrier on its way in is left out. On Si₃N₄ the precursor is taken up by reacting (N–H* + MoF₆ → N–MoF₅* + HF), at about 10^3 s⁻¹. Its calculated uptake is at least tenfold faster on Mo(110) by all 3 methods. It's over 1 s⁻¹ on both by all 3 methods."}}}